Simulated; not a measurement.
{"material": "amorphous Hf₀.₆Y₀.₄O₁.₈ on InP", "family": "amorphous insulators on silicon, germanium and other cubic channels", "design": {"channel": "InP", "host": "Hf", "guest": "Y", "share": 0.4, "nitrogen": 0}, "what": "one periodic stack of amorphous Hf₀.₆Y₀.₄O₁.₈ and InP(001), with two interfaces", "formula": "Hf30In48Y20O102P40", "method": "A stack is periodic, with two abrupt interfaces on InP(001), and has no native oxide, interlayer, hydrogen or fixed charge. Both of the channel's faces end in In. The insulator has just enough extra anions to take the electrons of the faces' cut bonds. The insulator was melted and quenched between the faces by the learned potential PET-MAD, with every mass set to 25 u, under restraints that keep the channel whole, its back bonds free of anions, the anions apart and the film unpolarised. Then r²SCAN relaxed it for up to about eight steps at one k-point, with the channel's inner planes held, and lined up the two sides by the potentials at their atoms. The insulator's edges are medians over 6 cells of the glass alone, which PET-MAD quenched and r²SCAN relaxed. They are from PBE0 with 1/ε∞ of exact exchange, in one snapshot of PET-MAD's zero-point and 300 K vibrations. The channel's edges are HSE06's at r²SCAN's lattice, with the valence edge raised as spin–orbit coupling raises r²SCAN's. The code is our DFT code, but for the channel's lattice and spin–orbit shift and the glass's ε∞, which are VASP's.", "check_against_measurements": {"summary": "This method failed its check, against internal photoemission from one group on 12 channels and photoemission from seven groups on silicon. Between channels, a change in the insulator's conduction edge over the channel's valence edge was 0.68 eV off (root mean square), where 0.5 was allowed and predicting no change gives 0.70. A change of insulator was 0.69 eV off for electrons, against 0.64, and 0.87 for holes, against 0.92. Without silica, both were about twice as far off as predicting no change. Against internal photoemission, the conduction edges of insulators other than silica lay 0.5 eV too low on silicon, on average, and 0.5 eV too high on germanium. Barriers for holes were 0.7 eV too high on average, and Al₂O₃'s and HfO₂'s on silicon 0.9 to 2.3 eV too high. Nine of the alloy channels weren't compared, SiGe among them. The channel's gap, which the barrier for electrons subtracts, is unchecked, as are the density, the permittivity and the bonds.", "properties": {}}, "caveats": ["The potential feels no long-range field, and it sets where the ions near the interface end up, and so the interface's dipole. Melting eight pairs again in r²SCAN moved their mean barriers by up to 0.7 eV, and the standard errors leave that out.", "A stack has a gap if r²SCAN gives it over 0.3 eV at its one k-point. The others are averaged in, and the mean is unsound if they are the majority.", "By our own rule, a cell is partly crystallised if its cations' strongest Bragg peak is over half a perfect crystal's. Glassy ones have 0.15 to 0.4 of it, and some lie between.", "The hybrid's gaps of these glasses can miss those of real films by about 2 eV either way. Silica's is 9.9 eV against a measured 8.9 (Afanas'ev and Stesmans, 2000)."], "this_stack": {"electron_barrier_ev": 3.033, "hole_barrier_ev": 1.871, "r2scan_gap_at_one_k_point_ev": 1.752}, "mean_of_all_stacks": {"electron_barrier_ev": 2.725, "hole_barrier_ev": 2.173, "percent_with_a_gap": 100.0}, "partly_crystallised": false, "strongest_bragg_peak_of_the_cations": 0.221, "mean_atom_of_the_channel_faces": {"bonds_to_insulator_anions": 2.25, "bonds_to_insulator_cations": 0.0, "bonds_along_the_face": 0.0, "share_with_under_four_bonds": 0.062}, "largest_force_left_ev_angstrom": 0.222, "quench_ps": 13.8, "structure_from_learned_potential": {"lattice_angstrom": [[11.81, 0.0, 0.0], [0.0, 11.81, 0.0], [0.0, 0.0, 31.726]], "sites_fractional": [["In", 0.9978, 0.0173, 0.467], ["In", 0.2431, 0.2438, 0.4645], ["In", 0.0238, 0.5278, 0.4684], ["In", 0.2525, 0.7461, 0.4707], ["In", 0.53, 0.0312, 0.4693], ["In", 0.7872, 0.244, 0.4727], ["In", 0.5518, 0.5054, 0.4685], ["In", 0.7342, 0.7549, 0.457], ["P", 0.1267, 0.3799, 0.4193], ["P", 0.3821, 0.1261, 0.4223], ["P", 0.1306, 0.8769, 0.4213], ["P", 0.3922, 0.6215, 0.4264], ["P", 0.6488, 0.3664, 0.4211], ["P", 0.8826, 0.1289, 0.4145], ["P", 0.6167, 0.8877, 0.4158], ["P", 0.8815, 0.6297, 0.4199], ["In", 0.0073, 0.257, 0.3707], ["In", 0.2532, 0.9997, 0.3736], ["In", 0.0065, 0.7564, 0.3726], ["In", 0.2588, 0.5048, 0.3748], ["In", 0.506, 0.2557, 0.3741], ["In", 0.7523, 0.0029, 0.3708], ["In", 0.4972, 0.7486, 0.3728], ["In", 0.7549, 0.5019, 0.3725], ["P", 0.125, 0.125, 0.3257], ["P", 0.375, 0.375, 0.3257], ["P", 0.125, 0.625, 0.3257], ["P", 0.375, 0.875, 0.3257], ["P", 0.625, 0.125, 0.3257], ["P", 0.875, 0.375, 0.3257], ["P", 0.625, 0.625, 0.3257], ["P", 0.875, 0.875, 0.3257], ["In", 0.0, 0.0, 0.2792], ["In", 0.25, 0.25, 0.2792], ["In", 0.0, 0.5, 0.2792], ["In", 0.25, 0.75, 0.2792], ["In", 0.5, 0.0, 0.2792], ["In", 0.75, 0.25, 0.2792], ["In", 0.5, 0.5, 0.2792], ["In", 0.75, 0.75, 0.2792], ["P", 0.125, 0.375, 0.2326], ["P", 0.375, 0.125, 0.2326], ["P", 0.125, 0.875, 0.2326], ["P", 0.375, 0.625, 0.2326], ["P", 0.625, 0.375, 0.2326], ["P", 0.875, 0.125, 0.2326], ["P", 0.625, 0.875, 0.2326], ["P", 0.875, 0.625, 0.2326], ["In", 0.0, 0.25, 0.1861], ["In", 0.25, 0.0, 0.1861], ["In", 0.0, 0.75, 0.1861], ["In", 0.25, 0.5, 0.1861], ["In", 0.5, 0.25, 0.1861], ["In", 0.75, 0.0, 0.1861], ["In", 0.5, 0.75, 0.1861], ["In", 0.75, 0.5, 0.1861], ["P", 0.125, 0.125, 0.1396], ["P", 0.375, 0.375, 0.1396], ["P", 0.125, 0.625, 0.1396], ["P", 0.375, 0.875, 0.1396], ["P", 0.625, 0.125, 0.1396], ["P", 0.875, 0.375, 0.1396], ["P", 0.625, 0.625, 0.1396], ["P", 0.875, 0.875, 0.1396], ["In", 0.999, 0.9989, 0.091], ["In", 0.2515, 0.2446, 0.0933], ["In", 0.9941, 0.5038, 0.0915], ["In", 0.2434, 0.7537, 0.093], ["In", 0.5045, 0.9965, 0.0932], ["In", 0.7556, 0.2508, 0.0921], ["In", 0.5032, 0.499, 0.0962], ["In", 0.7545, 0.7526, 0.0909], ["P", 0.1218, 0.3688, 0.0476], ["P", 0.3778, 0.1152, 0.0461], ["P", 0.1133, 0.8639, 0.0417], ["P", 0.3807, 0.6293, 0.0524], ["P", 0.6332, 0.3885, 0.0492], ["P", 0.8843, 0.1313, 0.0433], ["P", 0.6351, 0.8891, 0.0405], ["P", 0.8826, 0.637, 0.0412], ["In", 0.0384, 0.2312, 0.9935], ["In", 0.2576, 0.9786, 0.0008], ["In", 0.9867, 0.7666, 0.979], ["In", 0.2732, 0.4802, 0.0128], ["In", 0.4971, 0.2637, 0.0089], ["In", 0.7249, 0.0569, 0.9961], ["In", 0.5067, 0.7485, 0.0049], ["In", 0.7279, 0.5384, 0.9999], ["O", 0.882, 0.1093, 0.8425], ["Hf", 0.0414, 0.5937, 0.8098], ["O", 0.6481, 0.6419, 0.4955], ["Hf", 0.8872, 0.0091, 0.8964], ["O", 0.9734, 0.0464, 0.7542], ["O", 0.0469, 0.8042, 0.6599], ["O", 0.5536, 0.5502, 0.7998], ["O", 0.064, 0.258, 0.7748], ["O", 0.509, 0.431, 0.695], ["Y", 0.1714, 0.7057, 0.6179], ["O", 0.277, 0.7844, 0.8789], ["Hf", 0.9354, 0.468, 0.5635], ["O", 0.3277, 0.3298, 0.5133], ["O", 0.4247, 0.6083, 0.8977], ["O", 0.7895, 0.9131, 0.7726], ["O", 0.2669, 0.9896, 0.9046], ["O", 0.7915, 0.386, 0.7897], ["Y", 0.9366, 0.7062, 0.7052], ["O", 0.0566, 0.4567, 0.8467], ["Hf", 0.3414, 0.232, 0.5668], ["Y", 0.1008, 0.1362, 0.7162], ["Hf", 0.0073, 0.3568, 0.8997], ["O", 0.2257, 0.7459, 0.731], ["O", 0.1764, 0.2887, 0.5724], ["O", 0.5593, 0.0165, 0.7581], ["O", 0.1718, 0.5989, 0.4918], ["O", 0.2897, 0.1739, 0.7189], ["O", 0.8122, 0.866, 0.5011], ["O", 0.278, 0.6167, 0.6629], ["O", 0.5878, 0.6236, 0.968], ["O", 0.5282, 0.8333, 0.8515], ["Hf", 0.0457, 0.9604, 0.633], ["O", 0.9442, 0.619, 0.5284], ["O", 0.6628, 0.3222, 0.6342], ["O", 0.3452, 0.2297, 0.8971], ["O", 0.8279, 0.8743, 0.6859], ["O", 0.688, 0.56, 0.7326], ["O", 0.1517, 0.3148, 0.9349], ["Hf", 0.7779, 0.8195, 0.6284], ["O", 0.1391, 0.7593, 0.9413], ["Hf", 0.3446, 0.0867, 0.6657], ["O", 0.0631, 0.8837, 0.8363], ["O", 0.7253, 0.1126, 0.6848], ["O", 0.1187, 0.243, 0.8588], ["O", 0.3166, 0.0737, 0.552], ["O", 0.3876, 0.3752, 0.9817], ["O", 0.6722, 0.9377, 0.6066], ["O", 0.3028, 0.4482, 0.8458], ["O", 0.4959, 0.7454, 0.7521], ["O", 0.0373, 0.397, 0.5182], ["Hf", 0.3001, 0.7035, 0.9335], ["Y", 0.0516, 0.0949, 0.8159], ["O", 0.7346, 0.4703, 0.9386], ["Hf", 0.177, 0.3527, 0.8136], ["O", 0.4482, 0.0238, 0.6209], ["O", 0.3582, 0.7899, 0.6264], ["O", 0.1627, 0.1098, 0.9717], ["O", 0.8562, 0.3273, 0.8712], ["Y", 0.6085, 0.8506, 0.7902], ["Hf", 0.1996, 0.1577, 0.9105], ["Hf", 0.8788, 0.8153, 0.8139], ["Hf", 0.6113, 0.1578, 0.7351], ["O", 0.0633, 0.0541, 0.8881], ["O", 0.5259, 0.2578, 0.7734], ["O", 0.4275, 0.0688, 0.8372], ["O", 0.1802, 0.0376, 0.6605], ["O", 0.7377, 0.1705, 0.582], ["Hf", 0.6785, 0.3348, 0.5682], ["Hf", 0.5199, 0.583, 0.734], ["O", 0.9088, 0.5659, 0.7698], ["O", 0.9231, 0.2642, 0.9458], ["O", 0.1299, 0.4781, 0.7702], ["Y", 0.4389, 0.8853, 0.5724], ["Y", 0.36, 0.0571, 0.7708], ["Hf", 0.1785, 0.9741, 0.5403], ["Hf", 0.8552, 0.5934, 0.9028], ["O", 0.5013, 0.1968, 0.6819], ["O", 0.5237, 0.3925, 0.8995], ["O", 0.8014, 0.6645, 0.6566], ["O", 0.8115, 0.3503, 0.5252], ["O", 0.9501, 0.0689, 0.6703], ["Hf", 0.2115, 0.5636, 0.7185], ["O", 0.9773, 0.5034, 0.9255], ["O", 0.5619, 0.5089, 0.6121], ["Y", 0.3793, 0.3323, 0.7361], ["Hf", 0.6469, 0.6035, 0.5592], ["O", 0.589, 0.4507, 0.5307], ["O", 0.6594, 0.1366, 0.4923], ["O", 0.3703, 0.8227, 0.9708], ["Y", 0.7337, 0.2726, 0.923], ["Y", 0.6109, 0.1088, 0.6288], ["O", 0.3599, 0.5317, 0.7558], ["O", 0.5592, 0.9545, 0.5261], ["Hf", 0.417, 0.6161, 0.6173], ["O", 0.3825, 0.9693, 0.7083], ["O", 0.3109, 0.257, 0.7973], ["Y", 0.2237, 0.4807, 0.5443], ["O", 0.3317, 0.8784, 0.8034], ["Hf", 0.1713, 0.8329, 0.7821], ["O", 0.6256, 0.1926, 0.9744], ["Hf", 0.8354, 0.0149, 0.724], ["Y", 0.7077, 0.5021, 0.6643], ["Y", 0.4692, 0.2498, 0.8445], ["O", 0.7691, 0.7239, 0.5714], ["O", 0.7763, 0.0743, 0.9339], ["O", 0.2967, 0.8638, 0.5173], ["O", 0.8185, 0.8876, 0.8646], ["O", 0.5126, 0.2577, 0.5816], ["Y", 0.3301, 0.4104, 0.9163], ["O", 0.0498, 0.5593, 0.6968], ["Y", 0.1591, 0.3685, 0.6384], ["Hf", 0.7282, 0.5462, 0.7954], ["O", 0.1304, 0.1261, 0.4984], ["Hf", 0.7831, 0.2397, 0.8215], ["O", 0.0385, 0.8903, 0.5142], ["O", 0.9349, 0.6705, 0.8523], ["O", 0.3279, 0.2425, 0.6323], ["O", 0.8342, 0.3884, 0.688], ["Hf", 0.0243, 0.2145, 0.5471], ["O", 0.0608, 0.076, 0.5799], ["O", 0.0374, 0.2862, 0.6815], ["O", 0.5037, 0.6556, 0.6749], ["O", 0.081, 0.5166, 0.5952], ["O", 0.179, 0.0084, 0.7717], ["O", 0.3537, 0.4418, 0.6065], ["O", 0.6533, 0.2231, 0.859], ["O", 0.0069, 0.7665, 0.7701], ["O", 0.7633, 0.1559, 0.7636], ["Hf", 0.4805, 0.354, 0.6383], ["O", 0.2512, 0.5529, 0.9536], ["O", 0.157, 0.879, 0.5907], ["O", 0.1919, 0.6755, 0.8117], ["O", 0.709, 0.5672, 0.8658], ["Hf", 0.9135, 0.7857, 0.5395], ["O", 0.7462, 0.7174, 0.8006], ["O", 0.9018, 0.1243, 0.5138], ["Hf", 0.3906, 0.9169, 0.8599], ["Y", 0.7349, 0.0202, 0.5398], ["O", 0.9094, 0.882, 0.5936], ["O", 0.5227, 0.7066, 0.5759], ["Y", 0.372, 0.6083, 0.8245], ["O", 0.9815, 0.9034, 0.9341], ["O", 0.8451, 0.7028, 0.9468], ["Hf", 0.1264, 0.888, 0.8962], ["Y", 0.9621, 0.4038, 0.7367], ["O", 0.2485, 0.4086, 0.696], ["O", 0.9534, 0.3106, 0.5944], ["Y", 0.3809, 0.7931, 0.6954], ["Hf", 0.5853, 0.5425, 0.9085], ["O", 0.2893, 0.6323, 0.5722], ["Y", 0.8647, 0.2398, 0.6511], ["O", 0.7714, 0.486, 0.587]]}, "structure_after_r2scan": {"lattice_angstrom": [[11.81, 0.0, 0.0], [0.0, 11.81, 0.0], [0.0, 0.0, 31.726]], "sites_fractional": [["In", 0.9798, 0.0129, 0.4639], ["In", 0.2289, 0.225, 0.4671], ["In", 0.02, 0.5009, 0.463], ["In", 0.2338, 0.7306, 0.4722], ["In", 0.5205, 0.0273, 0.467], ["In", 0.7708, 0.239, 0.4729], ["In", 0.5385, 0.5021, 0.468], ["In", 0.7289, 0.7504, 0.4615], ["P", 0.1295, 0.3649, 0.4171], ["P", 0.3734, 0.1225, 0.4212], ["P", 0.1249, 0.8728, 0.4215], ["P", 0.3831, 0.6198, 0.4267], ["P", 0.6403, 0.366, 0.4208], ["P", 0.8702, 0.1302, 0.4137], ["P", 0.6156, 0.8817, 0.4166], ["P", 0.8766, 0.6253, 0.4228], ["In", 0.0017, 0.2507, 0.3699], ["In", 0.2481, 0.9938, 0.3736], ["In", 0.0021, 0.7518, 0.3738], ["In", 0.2567, 0.5017, 0.3746], ["In", 0.5013, 0.2526, 0.3742], ["In", 0.7471, 0.9974, 0.3705], ["In", 0.494, 0.7455, 0.3735], ["In", 0.7519, 0.5, 0.3735], ["P", 0.125, 0.125, 0.3257], ["P", 0.375, 0.375, 0.3257], ["P", 0.125, 0.625, 0.3257], ["P", 0.375, 0.875, 0.3257], ["P", 0.625, 0.125, 0.3257], ["P", 0.875, 0.375, 0.3257], ["P", 0.625, 0.625, 0.3257], ["P", 0.875, 0.875, 0.3257], ["In", 0.0, 0.0, 0.2792], ["In", 0.25, 0.25, 0.2792], ["In", 0.0, 0.5, 0.2792], ["In", 0.25, 0.75, 0.2792], ["In", 0.5, 0.0, 0.2792], ["In", 0.75, 0.25, 0.2792], ["In", 0.5, 0.5, 0.2792], ["In", 0.75, 0.75, 0.2792], ["P", 0.125, 0.375, 0.2326], ["P", 0.375, 0.125, 0.2326], ["P", 0.125, 0.875, 0.2326], ["P", 0.375, 0.625, 0.2326], ["P", 0.625, 0.375, 0.2326], ["P", 0.875, 0.125, 0.2326], ["P", 0.625, 0.875, 0.2326], ["P", 0.875, 0.625, 0.2326], ["In", 0.0, 0.25, 0.1861], ["In", 0.25, 0.0, 0.1861], ["In", 0.0, 0.75, 0.1861], ["In", 0.25, 0.5, 0.1861], ["In", 0.5, 0.25, 0.1861], ["In", 0.75, 0.0, 0.1861], ["In", 0.5, 0.75, 0.1861], ["In", 0.75, 0.5, 0.1861], ["P", 0.125, 0.125, 0.1396], ["P", 0.375, 0.375, 0.1396], ["P", 0.125, 0.625, 0.1396], ["P", 0.375, 0.875, 0.1396], ["P", 0.625, 0.125, 0.1396], ["P", 0.875, 0.375, 0.1396], ["P", 0.625, 0.625, 0.1396], ["P", 0.875, 0.875, 0.1396], ["In", 0.9963, 0.0005, 0.0906], ["In", 0.2466, 0.2487, 0.0934], ["In", 0.9924, 0.5056, 0.092], ["In", 0.2396, 0.7579, 0.0929], ["In", 0.501, 0.9979, 0.0926], ["In", 0.7507, 0.2554, 0.0914], ["In", 0.5017, 0.501, 0.0957], ["In", 0.7502, 0.7551, 0.0904], ["P", 0.1142, 0.3701, 0.0477], ["P", 0.3716, 0.1195, 0.0464], ["P", 0.1045, 0.8615, 0.0413], ["P", 0.3757, 0.6307, 0.053], ["P", 0.6311, 0.395, 0.047], ["P", 0.8761, 0.1319, 0.0432], ["P", 0.6267, 0.8868, 0.0393], ["P", 0.8757, 0.6353, 0.0408], ["In", 0.0182, 0.2414, 0.9927], ["In", 0.2364, 0.9937, 0.0039], ["In", 0.9638, 0.7574, 0.9777], ["In", 0.2652, 0.4844, 0.0135], ["In", 0.487, 0.2722, 0.0096], ["In", 0.7128, 0.0592, 0.997], ["In", 0.4932, 0.7491, 0.0025], ["In", 0.7184, 0.5508, 0.9945], ["O", 0.8516, 0.1021, 0.8426], ["Hf", 0.0074, 0.591, 0.8071], ["O", 0.6372, 0.6333, 0.4961], ["Hf", 0.8607, 0.0015, 0.8962], ["O", 0.9371, 0.0387, 0.7553], ["O", 0.0001, 0.7987, 0.6614], ["O", 0.5193, 0.5456, 0.7984], ["O", 0.0273, 0.2515, 0.7752], ["O", 0.4752, 0.4262, 0.693], ["Y", 0.095, 0.6646, 0.62], ["O", 0.2492, 0.7865, 0.8783], ["Hf", 0.9057, 0.4551, 0.563], ["O", 0.3066, 0.3055, 0.5173], ["O", 0.3966, 0.6038, 0.8952], ["O", 0.7515, 0.9128, 0.7743], ["O", 0.2412, 0.9901, 0.9057], ["O", 0.7636, 0.3827, 0.789], ["Y", 0.8904, 0.7011, 0.7068], ["O", 0.0255, 0.4539, 0.8442], ["Hf", 0.3167, 0.2019, 0.5693], ["Y", 0.0637, 0.1234, 0.7161], ["Hf", 0.9812, 0.3555, 0.8982], ["O", 0.1921, 0.7431, 0.7325], ["O", 0.1524, 0.2669, 0.5729], ["O", 0.5251, 0.0162, 0.7578], ["O", 0.1579, 0.579, 0.4907], ["O", 0.2486, 0.1714, 0.7166], ["O", 0.7937, 0.8599, 0.507], ["O", 0.2385, 0.6322, 0.6616], ["O", 0.568, 0.622, 0.9651], ["O", 0.5002, 0.8367, 0.8505], ["Hf", 0.0047, 0.95, 0.6335], ["O", 0.9313, 0.6247, 0.5481], ["O", 0.6283, 0.3215, 0.6327], ["O", 0.3175, 0.2278, 0.8965], ["O", 0.7814, 0.8695, 0.6884], ["O", 0.6519, 0.5548, 0.7312], ["O", 0.1244, 0.3146, 0.9346], ["Hf", 0.7284, 0.8197, 0.6304], ["O", 0.1155, 0.7546, 0.941], ["Hf", 0.3087, 0.0838, 0.6654], ["O", 0.0348, 0.8823, 0.8375], ["O", 0.692, 0.1124, 0.6845], ["O", 0.0913, 0.2407, 0.8582], ["O", 0.2799, 0.0493, 0.5487], ["O", 0.3724, 0.3756, 0.9807], ["O", 0.6117, 0.9296, 0.6103], ["O", 0.2719, 0.4405, 0.8446], ["O", 0.4589, 0.7413, 0.7507], ["O", 0.0133, 0.3903, 0.5176], ["Hf", 0.2778, 0.7008, 0.9321], ["Y", 0.0214, 0.0895, 0.8162], ["O", 0.7095, 0.4665, 0.9356], ["Hf", 0.1438, 0.3489, 0.8115], ["O", 0.402, 0.052, 0.613], ["O", 0.3456, 0.8028, 0.6247], ["O", 0.1406, 0.1154, 0.9726], ["O", 0.8317, 0.3212, 0.87], ["Y", 0.5722, 0.8472, 0.788], ["Hf", 0.1728, 0.1562, 0.9103], ["Hf", 0.8428, 0.8122, 0.8136], ["Hf", 0.5771, 0.1573, 0.7348], ["O", 0.0355, 0.0517, 0.8896], ["O", 0.492, 0.2593, 0.772], ["O", 0.394, 0.0699, 0.8357], ["O", 0.1461, 0.025, 0.6583], ["O", 0.7092, 0.1653, 0.5842], ["Hf", 0.6496, 0.33, 0.5669], ["Hf", 0.4834, 0.5791, 0.732], ["O", 0.8753, 0.5632, 0.7657], ["O", 0.8966, 0.2713, 0.9465], ["O", 0.0927, 0.4745, 0.7668], ["Y", 0.4176, 0.891, 0.5706], ["Y", 0.3257, 0.0552, 0.7698], ["Hf", 0.1424, 0.9465, 0.5408], ["Hf", 0.8244, 0.588, 0.9007], ["O", 0.4659, 0.1879, 0.6836], ["O", 0.4952, 0.3892, 0.8978], ["O", 0.759, 0.6632, 0.6578], ["O", 0.7855, 0.3484, 0.525], ["O", 0.9147, 0.0588, 0.671], ["Hf", 0.1754, 0.5632, 0.7158], ["O", 0.9518, 0.5048, 0.9223], ["O", 0.5281, 0.5149, 0.6113], ["Y", 0.3446, 0.3278, 0.7322], ["Hf", 0.6172, 0.6032, 0.5599], ["O", 0.5622, 0.4468, 0.5304], ["O", 0.6408, 0.1367, 0.4934], ["O", 0.358, 0.8123, 0.9675], ["Y", 0.7093, 0.27, 0.9222], ["Y", 0.5733, 0.1124, 0.6289], ["O", 0.3244, 0.5264, 0.7538], ["O", 0.5412, 0.9537, 0.5246], ["Hf", 0.375, 0.6283, 0.6139], ["O", 0.3519, 0.9677, 0.7065], ["O", 0.276, 0.2529, 0.7943], ["Y", 0.1988, 0.467, 0.5472], ["O", 0.3, 0.8789, 0.8031], ["Hf", 0.1392, 0.8285, 0.783], ["O", 0.6111, 0.1926, 0.9756], ["Hf", 0.7979, 0.0116, 0.725], ["Y", 0.674, 0.497, 0.6632], ["Y", 0.438, 0.2505, 0.8425], ["O", 0.7352, 0.7246, 0.5749], ["O", 0.7548, 0.073, 0.9337], ["O", 0.266, 0.8413, 0.5214], ["O", 0.7892, 0.8781, 0.8664], ["O", 0.4828, 0.2561, 0.5811], ["Y", 0.3045, 0.4078, 0.9158], ["O", 0.0192, 0.57, 0.6903], ["Y", 0.1249, 0.3446, 0.6385], ["Hf", 0.6936, 0.5424, 0.7934], ["O", 0.1059, 0.1135, 0.4979], ["Hf", 0.7551, 0.2349, 0.8211], ["O", 0.0092, 0.8843, 0.5082], ["O", 0.8994, 0.6639, 0.8497], ["O", 0.2976, 0.2458, 0.6334], ["O", 0.8009, 0.383, 0.687], ["Hf", 0.0042, 0.1974, 0.5476], ["O", 0.0372, 0.0563, 0.5799], ["O", 0.9998, 0.2755, 0.6831], ["O", 0.4618, 0.6503, 0.674], ["O", 0.0538, 0.4857, 0.5984], ["O", 0.1448, 0.0039, 0.7705], ["O", 0.3208, 0.4478, 0.6045], ["O", 0.6243, 0.2222, 0.8575], ["O", 0.9729, 0.7631, 0.7712], ["O", 0.7309, 0.1538, 0.7633], ["Hf", 0.446, 0.3631, 0.6342], ["O", 0.2318, 0.5515, 0.9545], ["O", 0.0663, 0.8342, 0.5832], ["O", 0.1587, 0.6697, 0.8122], ["O", 0.6785, 0.5611, 0.8628], ["Hf", 0.9005, 0.7912, 0.5492], ["O", 0.7123, 0.7134, 0.7981], ["O", 0.8772, 0.1166, 0.5145], ["Hf", 0.3619, 0.9175, 0.8592], ["Y", 0.715, 0.0156, 0.5414], ["O", 0.8518, 0.9032, 0.597], ["O", 0.4823, 0.7003, 0.5685], ["Y", 0.3393, 0.6004, 0.8225], ["O", 0.9548, 0.8958, 0.9346], ["O", 0.8136, 0.6891, 0.9483], ["Hf", 0.1014, 0.8856, 0.897], ["Y", 0.9232, 0.3933, 0.7373], ["O", 0.215, 0.4116, 0.6924], ["O", 0.9268, 0.2939, 0.5936], ["Y", 0.3431, 0.79, 0.6936], ["Hf", 0.5571, 0.5384, 0.9063], ["O", 0.2348, 0.6316, 0.5756], ["Y", 0.8294, 0.2326, 0.6502], ["O", 0.7418, 0.478, 0.5872]]}, "definitions": "The barrier for holes is the channel's valence edge less the insulator's, and that for electrons is the insulator's conduction edge less the channel's. By our own rule, the glass's valence edge passes over one filled level for every 20 anions, which in oxides usually puts it 0.2 to 0.7 eV under the highest, and with nitrogen can put it further. Its conduction edge passes over up to as many empty levels that are spread over fewer than ten atoms.", "run_times": ["r²SCAN and HSE06 on the channel's crystal in our DFT code (8 atoms): 28 s on 16 vCPUs (AMD EPYC).", "melt, quench and vibrations of the glass with PET-MAD, 6 runs (98 atoms): 840 to 2,574 s each on 4 vCPUs (AMD EPYC, Intel Xeon).", "r²SCAN relaxation of the glass in our DFT code, 6 runs (98 atoms): 110 to 1,325 s each on 16 vCPUs (AMD EPYC, Intel Xeon).", "levels of the glass in our DFT code, once with HSE06 and twice with dielectric-dependent PBE0, 6 runs (98 atoms): 412 to 1,794 s each on 16 vCPUs (AMD EPYC, Intel Xeon).", "melt and quench of the insulator on the channel with PET-MAD, 10 runs (240 atoms): 470 to 1,555 s each on 16 vCPUs (AMD EPYC, Intel Xeon).", "r²SCAN relaxation of the stack in our DFT code, 10 runs (240 atoms): 395 to 1,378 s each on 16 vCPUs (AMD EPYC, Intel Xeon)."]}